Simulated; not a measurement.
{"formula": "Ca5Al2Sb6", "space_group": "Pbam", "property": "point defect", "of": {"defect": "Ge on Sb's site", "site": ["Sb", "4h", 0.0241, 0.4002, 0.5]}, "method": {"name": "r²SCAN+rVV10 supercell at one k-point, searched from several starting structures in PBEsol, corrected for its size, and set against HSE06's band edges", "program": "VASP 6.6.1, with our DFT code for the band edges and the permittivity, and pydefect 0.10.1 for the correction", "known_error": "Twenty-four acceptors' levels were 0.26 eV from measured ones on average, and mostly too deep, and localised holes were up to 0.8 eV too deep; formation energies were 0.5 eV off for Schottky and Frenkel pairs, nearly all in halides, and a like calculation of neutral oxygen vacancies was 0.8 eV off."}, "notes": ["Only the nearest neighbours are listed, so longer bonds may be left out."], "caution": "Some of these results are doubtful; see the notes after them.", "structure": {"cell": {"a": 12.033, "b": 14.018, "c": 4.456}, "sites": [["Ca", "2a", 0, 0, 0], ["Ca", "4g", 0.0922, 0.2477, 0], ["Ca", "4g", 0.1742, 0.513, 0], ["Al", "4h", 0.169, 0.7117, 0.5], ["Sb", "4g", 0.1612, 0.8212, 0], ["Sb", "4h", 0.0241, 0.4002, 0.5], ["Sb", "4h", 0.1562, 0.0939, 0.5]], "relaxed_in": "r²SCAN+rVV10", "starting_structure": "a calculated one from the Materials Project"}, "values": {"host_band_gap_eV": 0.63, "stable_charges": [0, -1], "further_charges_may_be_stable": true, "transition_levels": [{"charges": "0/-1", "above_valence_band_eV": 0.24, "below_conduction_band_eV": 0.39}], "formation_energy_with_fermi_level_at_valence_band_top_eV": {"+1": 0.53, "0": 0.42, "-1": 0.66}, "formation_energy_with_fermi_level_in_mid_gap_eV": 0.35, "growth_for_these_energies": {"favours_the_defect": "most", "chemical_potentials_from_elements_at_0_K_eV": {"Ge": 0.0, "Sb": -0.34}, "in_equilibrium_with": ["elemental Ge", "solid Ca₃AlSb₃ from the Materials Project", "solid CaAl₂Ge₂ from the Materials Project"]}, "unpaired_electrons": {"0": 1, "-1": 0}}, "ground_state": {"method": "r²SCAN+rVV10", "program": "our DFT code", "energy_above_hull_meV_per_atom": 0, "magnetic_order": "none"}, "notes_on_the_results": {"notes": ["Charges from +1 to −1 were calculated, in a supercell of 78 atoms whose images lie 12.0 Å apart. There, at one mean-value k-point, away from Γ, VASP relaxed ten defect structures with PBEsol, and then, with r²SCAN+rVV10, the best at each charge that the defect held. A relaxation stops, often at its first step in the second functional, once it is predicted to gain under 4 meV more in the first or 8 meV in the second, and that gain is counted. One that runs out of steps may have up to 50 meV left. The size correction (after Kumagai and Oba) uses a static permittivity of 15.3 to 18.9 by axis, from our DFT code's perturbation theory with r²SCAN. That functional gives this crystal a direct gap of only 0.39 eV, so the permittivity is a rough one, from a coarse k-mesh that avoids the points of high symmetry. Of three sites it is on the one that is lowest at a charge of −1, by 0.39 and 0.59 eV in PBEsol. Its other charges were started only there, and on another site its levels may differ.", "Aligned by the mean electrostatic potential, HSE06's valence-band top lies 0.15 eV below r²SCAN+rVV10's, and its conduction-band bottom 0.12 eV above r²SCAN+rVV10's, whose gap is 0.36 eV with the supercell's settings. These values leave out spin–orbit coupling, which narrows the ground state's gap by 0.06 eV. Unless it is said below, a deep level stays put while those edges move, so its depth changes by that edge's shift.", "At the level (0/−1) the hole is localised on a single Ge (one with 1 Al and 1 Sb neighbours). Its energy is taken from the orbital that it empties, in the distorted cell with that orbital filled, since r²SCAN would spread it out, and moves with the valence-band top from r²SCAN to HSE06. In our tests holes that spread this far over their neighbours came out 0.2 to 0.3 eV too deep in a cell of the usual size. So this acceptor may really be shallow. It isn't known whether the defect can turn positive, since no starting structure put a second hole into the first one's distortion.", "At a charge of −1, it has 1 Al at 2.61 Å, 1 Sb at 2.74 Å and 4 Ca at 3.06 to 3.17 Å, where Sb had 1 Al at 2.80 Å, 1 Sb at 2.86 Å and 4 Ca at 3.20 to 3.28 Å. At a charge of 0 the defect has the localised hole. 26% of its orbital is on one Ge, with 25% in all on three Sb, up to 4.4 Å away. The Ge's bond to Al, of 2.61 Å, lengthens by 0.02 Å, and its bond to Sb, of 2.74 Å, shortens by 0.05 Å. Farther out, five Ca at 3.06 to 3.42 Å move most, by 0.08 Å.", "The following capture's numbers are only for information, and aren't settled, since the carrier is loosely trapped, and in GaN such a one's emission came out 0.8 eV too low. At a charge of 0 the defect can capture an electron from the conduction-band bottom, which frees 0.39 eV. The atoms then move, by 1.8 amu^½ Å in mass-weighted distance, and give 0.16 eV to phonons, so the emission peaks at 0.23 eV. Of that relaxation, 0.05 eV is the correction for the cell's size, mostly for the ions' polarisation beyond it. The motion and its forces are only those within the cell. By the forces that set off that motion, the phonons' mean energy is 25 meV, and so the Huang–Rhys factor is 6.5. That makes the band 0.15 eV wide at half its height in the cold, and 0.22 eV at 300 K. The two states' parabolas cross 0.08 eV up, which is the classical barrier to capture without light. Any error in HSE06's gap passes into these energies.", "The remaining notes are on the crystal's structure and ground state.", "The ground state's band edges weren't searched for again with spin–orbit coupling, so its gap with that may be too wide.", "In r²SCAN+rVV10, a gap as narrow as this crystal's is often half the real one, or less."]}, "run_times": {"this_property": ["Our DFT code, r²SCAN single point, 2 runs (26 atoms): 22 s (12 k-points) and 56 s (81 k-points) on 4 vCPUs (Intel Xeon).", "Our DFT code, r²SCAN single point with band energies (26 atoms, 40 k-points, bands at 71 k-points): 4 s on one H100 GPU.", "Our DFT code, r²SCAN single point with band energies, 2 runs (26 atoms, 40 k-points): 28 s (bands at 12 k-points) and 73 s (bands at 7 k-points) on 4 vCPUs.", "Our DFT code, HSE06 single point with band energies (26 atoms, 12 k-points, bands at 2 k-points): 4.8 min on 32 vCPUs (Intel Xeon).", "Our DFT code, r²SCAN single point with band energies (26 atoms, 32 k-points, bands at 4 k-points): 11 s on 16 vCPUs (Intel Xeon).", "Our DFT code, r²SCAN DFPT permittivity and Born charges with their ground state (26 atoms, 12 k-points): 5.2 min on 16 vCPUs (AMD EPYC).", "Our DFT code, r²SCAN DFPT Γ-point phonons with their ground state (26 atoms, 12 k-points): 36 min on 16 vCPUs (Intel Xeon).", "pydefect, finite-size charge corrections, 14 runs: 2 to 4 s each on 4 vCPUs (AMD EPYC), summing to 42 s.", "Its runs, timed or not, include those on the perfect crystal, and any on an element, but not those behind its hull of competing phases."]}}